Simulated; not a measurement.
{"formula": "Ho5Re2O12", "space_group": "C2/m", "property": "dielectric response", "method": {"name": "PBEsol+U (U = 2.5 eV on Re) perturbation theory, at 0 K, in its magnetic order", "program": "our DFT code", "known_error": "In our tests of PBEsol on magnetic insulators, nearly all with a U, the electronic permittivity was typically 17% above the measured one (17 crystals, whose mean errors ran from 5 to 40%), and the static one typically 15% off, mostly too high, and at worst by about 43% (19, many measured at room temperature), but no tested crystal had a moment on a 4d or 5d metal."}, "notes": ["The indices and the reflectance, at normal incidence, hold well below the gap and above the vibrations, and the polarisability is by Clausius and Mossotti's relation. A single permittivity is a mean over directions, and the single index and the reflectance follow from the mean electronic permittivity. The principal indices are listed lowest first, and the birefringence is their spread.", "Tensors have x along a and y in the plane of a and b.", "The listed frequencies are harmonic, at Γ and transverse, with each degenerate set given once. Stability away from Γ wasn't calculated.", "The static permittivity is for a cell that keeps its shape, so it leaves out any part from a piezoelectric strain.", "The remaining notes are on the crystal's structure and ground state.", "Ho is calculated as trivalent, with its 4f electrons held in the core, so their moment and levels are left out. Its PAW file is pslibrary's, regenerated with an added f projector that was set by agreement with VASP.", "The ground state's band edges weren't searched for again with spin–orbit coupling, so its gap with that may be too wide. The ground state's two gaps alone don't show whether spin–orbit coupling has inverted the bands.", "The ground state's values with spin–orbit coupling are our DFT code's without it, plus the changes that VASP finds in r²SCAN, since our DFT code can't add it with our PAW files that hold 4f electrons in the core.", "r²SCAN can choose the wrong magnetic order, or give one to a crystal that really has none."], "caution": "Some of these results are doubtful; see the notes after them.", "structure": {"cell": {"a": 12.307, "b": 5.594, "c": 7.457, "beta": 107.94}, "sites": [["Ho", "2a", 0, 0, 0], ["Ho", "4i", 0.3034, 0, 0.1413], ["Ho", "4i", 0.3143, 0, 0.6752], ["Re", "4h", 0, 0.2132, 0.5], ["O", "4i", -0.0013, 0, 0.7066], ["O", "4i", 0.4989, 0, 0.3224], ["O", "8j", 0.154, 0.2521, 0.0736], ["O", "8j", 0.1651, 0.2532, 0.5844]], "relaxed_in": "r²SCAN", "starting_structure": "a measured one from the Crystallography Open Database"}, "values": {"static_permittivity": 17.1, "electronic_permittivity": 5.55, "ionic_permittivity": 11.6, "refractive_index": 2.36, "principal_refractive_indices": [2.138, 2.318, 2.588], "birefringence": 0.449, "reflectance_below_the_gap": 0.163, "electronic_polarisability_Å3_per_formula_unit": 34.9, "static_permittivity_tensor": [[15.7, 0, -0.6], [0, 17.6, 0], [-0.6, 0, 18.1]], "electronic_permittivity_tensor": [[5.32, 0, 0.2], [0, 6.7, 0], [0.2, 0, 4.63]], "born_charges_e": [{"site": "Ho1", "mean": 4.57, "tensor": [[4.95, 0, -0.16], [0, 3.43, 0], [-0.13, 0, 5.33]]}, {"site": "Ho2", "mean": 3.95, "tensor": [[4.52, -0.11, -0.38], [0.1, 3.67, -0.08], [-0.09, -0.09, 3.65]]}, {"site": "Ho3", "mean": 3.65, "tensor": [[3.16, -0.16, 0.52], [-0.06, 3.85, 0.08], [0.06, -0.02, 3.94]]}, {"site": "Re1", "mean": 3.33, "tensor": [[4.24, 0, 0.78], [0, 3.53, 0], [0.83, 0, 2.23]]}, {"site": "Re2", "mean": 5.09, "tensor": [[5.69, 0, 0.45], [0, 5.41, 0], [0.66, 0, 4.16]]}, {"site": "O1", "mean": -2.42, "tensor": [[-2.06, 0.02, -0.05], [-0.02, -3.77, 0.19], [-0.14, -0.15, -1.44]]}, {"site": "O2", "mean": -1.83, "tensor": [[-1.09, -0.14, 0.75], [-0.11, -1.16, 0.39], [0.77, 0.49, -3.23]]}, {"site": "O3", "mean": -2.52, "tensor": [[-2.48, 0.16, -0.11], [0.22, -2.63, 0.11], [0.06, 0.1, -2.45]]}, {"site": "O4", "mean": -2.52, "tensor": [[-2.43, -0.12, -0.14], [-0.25, -2.69, -0.14], [0.05, -0.1, -2.45]]}, {"site": "O5", "mean": -2.45, "tensor": [[-3.63, -0.03, -0.58], [0.6, -1.73, 0.23], [-0.74, 0.02, -2.0]]}, {"site": "O6", "mean": -2.35, "tensor": [[-3.43, 0.19, -0.56], [-0.47, -1.74, -0.17], [-0.65, 0.07, -1.89]]}], "infrared_active_frequencies_cm-1": [67, 76, 96, 105, 106, 116, 128, 131, 137, 149, 152, 162, 168, 172, 183, 201, 204, 206, 222, 261, 272, 288, 296, 299, 315, 332, 338, 339, 343, 347, 357, 380, 389, 392, 396, 404, 412, 419, 438, 464, 474, 489, 491, 512, 516, 529, 532, 561, 596, 611, 636, 726, 731, 836], "permittivity_that_each_adds": [0.47, 0.84, 0.59, 0.0, 0.02, 0.01, 0.0, 0.46, 0.03, 0.0, 0.36, 0.06, 0.0, 0.11, 0.87, 0.0, 0.84, 0.13, 0.45, 0.01, 0.03, 0.09, 0.51, 0.84, 0.07, 1.69, 0.02, 0.72, 0.01, 0.01, 0.06, 0.03, 0.01, 0.08, 0.01, 0.44, 0.02, 0.65, 0.0, 0.0, 0.01, 0.15, 0.05, 0.27, 0.0, 0.0, 0.0, 0.06, 0.07, 0.04, 0.21, 0.0, 0.17, 0.0], "other_optical_frequencies_cm-1": [], "highest_polar_longitudinal_frequency_cm-1": 836}, "ground_state": {"method": "r²SCAN", "program": "our DFT code", "energy_above_hull_meV_per_atom": 0, "magnetic_order_without_4f_moments": "ferromagnetic", "kind_of_order_is_decided_in_this_method": false}, "notes_on_the_results": {"notes": ["In r²SCAN the gap is under 0.3 eV, so the crystal was relaxed again in PBEsol+U, with a U of 2.5 eV on Re. These results are for that crystal, and the structure that is given is the one from which it began. The new cell is 0.7% smaller, with the space group C2, and its gap on the k-mesh is 0.57 eV. Any axes, sites and symmetries in these results are that group's.", "The least direct gap is only 0.64 eV in PBEsol+U, whose gaps are usually too narrow, so the electronic permittivity and the figures that grow with it may be too large. In our tests r²SCAN's ε∞ was 7% above measurement in GaAs, but 29% in Cu₂O, whose band edge has d states.", "Of the 11.6 that the ions add to the mean permittivity, 1.69 comes from the vibration at 332 cm⁻¹ (kinetic energy 91% O). The lowest vibration that adds 0.1 or more is at 67 cm⁻¹ (57% Ho and 34% Re), and adds 0.47. The polar vibrations' mean frequency, weighted by what each adds and taken over inverse squares, is 156 cm⁻¹.", "The lowest optical vibration's kinetic energy is 57% Ho and 34% Re, and the highest one's 99% O.", "Spin–orbit coupling may invert the bands, and these values, which leave it out, could then be far off.", "With so narrow a gap the electronic permittivity can be far off.", "The remaining notes are on the crystal's structure and ground state.", "The magnetic order is undecided, since the lowest states are too close to rank with confidence.", "In r²SCAN, a gap as narrow as this crystal's is often half the real one, or less."]}, "run_times": {"this_property": ["Our DFT code, PBEsol+U single point, 8 runs (19 atoms, spin-polarised): from 21 s (30 k-points, light settings) to 58 s (36 k-points) on 4 vCPUs (Intel Xeon), summing to 5.6 min.", "Our DFT code, PBEsol+U single point, 2 runs (19 atoms, spin-polarised): 39 s (240 k-points) and 59 s (200 k-points) on 16 vCPUs.", "Our DFT code, PBEsol+U search for the lowest filling of the orbitals, 3 runs (19 atoms, 15 k-points, spin-polarised, light settings): 17 s to 3.8 min each on 4 vCPUs (Intel Xeon), summing to 5.2 min.", "Our DFT code, PBEsol+U relaxation, 2 runs (19 atoms, 100 k-points, spin-polarised): 80 s (2 steps) and 2.5 min (9 steps) on 16 vCPUs.", "Our DFT code, PBEsol+U single point with band energies, 2 runs (19 atoms, 200 k-points, spin-polarised): 45 s (bands at 21 k-points) and 46 s (bands at 156 k-points) on 16 vCPUs.", "Our DFT code, PBEsol+U DFPT Γ-point phonons, permittivity and Born charges with their ground state (19 atoms, 200 k-points, 480-point k-mesh for the field's response in a reduced basis, spin-polarised): 76 min on 32 vCPUs (Intel Xeon).", "Together these used 43 vCPU-hours."]}}